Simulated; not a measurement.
{"material": "amorphous Ti₆₂Nb₂₃Sc₁₀Zr₅ oxide", "nominal_atomic_percent": {"Nb": 7.5, "O": 67.37, "Sc": 3.26, "Ti": 20.23, "Zr": 1.63}, "how_its_cells_were_made": "The learned potential PET-MAD-S 1.6 cooled 6 melts of about 99 atoms (starting temperature 2800 to 3400 K) at 63 to 74 K/ps, with its pressure corrected to DFT's, to 45% of their starting temperature, and then to 300 K in a few ps. VASP, in r²SCAN+rVV10 without spin, then relaxed each glass's atoms and volume at 0 K. Springs kept the hot anions from pairing. So fast a quench leaves more disorder than a real glass has, and the composition may really crystallise or unmix.", "cell": "Number 5 of 6. One cell's values scatter about the glass's.", "atoms_in_the_cell": {"Nb": 8, "O": 68, "Sc": 4, "Ti": 20, "Zr": 1}, "structure": {"method": "A learned potential's quench, last relaxed in r²SCAN+rVV10 by our DFT code.", "cubic_cell_side_angstrom": 10.709, "positions_angstrom": {"Nb": [[6.22, 6.03, 3.6], [8.21, 2.97, 9.82], [1.68, 3.22, 9.44], [8.68, 7.73, 2.23], [5.77, 9.07, 4.66], [3.91, 3.26, 2.7], [3.63, 6.13, 10.52], [9.32, 6.72, 7.2]], "O": [[5.34, 4.46, 3.11], [0.24, 0.31, 0.99], [5.22, 9.63, 2.64], [4.29, 1.47, 3.34], [8.38, 3.14, 0.94], [7.61, 4.81, 9.73], [6.82, 5.49, 5.25], [3.72, 7.95, 10.23], [9.08, 1.15, 9.95], [2.1, 3.54, 3.07], [6.3, 10.65, 0.3], [7.01, 7.86, 3.44], [7.06, 1.64, 2.63], [1.56, 5.08, 5.45], [5.06, 6.12, 8.84], [10.06, 3.43, 9.13], [1.11, 6.64, 3.17], [7.4, 6.58, 7.7], [8.36, 0.62, 6.02], [2.9, 4.75, 9.5], [1.25, 3.72, 7.56], [6.22, 10.0, 6.39], [2.32, 7.88, 4.95], [8.23, 2.71, 7.47], [2.33, 7.29, 8.0], [3.85, 3.3, 5.02], [6.5, 8.2, 9.29], [5.41, 5.9, 0.58], [10.68, 2.1, 6.03], [9.19, 4.84, 6.54], [7.45, 10.2, 8.56], [9.3, 7.01, 4.0], [7.11, 10.31, 4.07], [9.62, 0.99, 3.6], [4.17, 10.13, 4.83], [5.81, 7.74, 6.15], [8.69, 8.48, 6.77], [2.76, 8.67, 2.25], [0.16, 7.11, 6.17], [8.25, 3.29, 4.35], [10.27, 10.58, 7.89], [6.41, 2.11, 5.5], [1.27, 1.27, 9.11], [4.76, 1.29, 7.2], [3.89, 10.45, 9.13], [3.95, 5.9, 6.25], [10.09, 6.66, 8.86], [2.27, 9.9, 7.36], [4.69, 7.22, 3.82], [1.83, 0.17, 3.43], [10.2, 4.32, 2.72], [9.44, 9.11, 10.14], [1.51, 6.5, 0.08], [6.01, 4.13, 7.15], [2.59, 1.31, 5.98], [8.16, 9.61, 1.67], [0.21, 9.66, 5.14], [3.43, 2.33, 9.16], [1.12, 3.58, 0.41], [7.75, 5.65, 2.44], [4.32, 2.92, 0.98], [3.48, 0.42, 0.97], [1.17, 9.08, 9.89], [9.94, 6.78, 1.13], [7.54, 7.55, 0.57], [10.32, 8.85, 2.73], [6.55, 2.07, 9.36], [3.16, 5.73, 1.8]], "Sc": [[4.74, 1.33, 10.37], [1.78, 3.2, 5.19], [2.23, 9.96, 5.38], [1.04, 5.13, 1.73]], "Ti": [[7.38, 3.78, 6.07], [3.01, 0.86, 7.98], [10.16, 3.4, 7.29], [0.16, 7.77, 4.33], [0.13, 10.67, 2.69], [2.69, 8.83, 8.93], [10.5, 0.1, 9.82], [6.63, 6.33, 10.01], [4.42, 1.66, 5.35], [5.54, 5.92, 7.07], [7.58, 9.35, 10.35], [6.7, 10.63, 2.11], [0.1, 7.54, 10.34], [7.94, 1.37, 4.25], [10.1, 0.26, 6.23], [7.0, 8.62, 7.48], [2.92, 7.18, 3.08], [3.48, 10.44, 2.51], [2.24, 6.51, 6.3], [8.57, 3.95, 2.59]], "Zr": [[6.81, 1.06, 7.46]]}}, "density": {"method": "The volume that VASP's r²SCAN+rVV10 gave after the learned potential's quench.", "known_error": "It was 4% from the measured density (root mean square) in 45 oxide glasses and dense films.", "g_per_cm3": 4.14}, "thermal_conductivity": {"method": "Calculated by the harmonic theory of Allen and Feldman, in r²SCAN+rVV10 without spin, by our plane-wave PAW DFT code. That relaxed the cell's atoms again at its volume, to 0.003 eV/Å, and found its force constants by perturbation theory, at 500 eV and Γ. They were interpolated to 4×4×4 wavevectors, with the long-ranged forces of the Born charges. A mode's diffusivity sums its couplings to the others by the heat flux, and we gave that sum's delta function a Gaussian's standard deviation of 1.2 meV, which is four spacings of the lower half of the modes. The modes have Bose–Einstein statistics, and the structure is frozen at every temperature. Anharmonicity, the long free paths of sound waves, any electrons' heat and a film's interfaces are left out.", "known_error": "It usually reads low, and it failed its check on films. For about 55 bulk oxide glasses at room temperature, it gave a median 0.8 of the measured value, and 0.65 to 1.1 for eight in ten. About a quarter of those were measured as diffusivities, which we multiplied by our own heat capacities. For 19 oxide and nitride films the median was 0.8 too, but that range was 0.5 to 1.6, and it predicted the changes between one laboratory's films no better than assuming none. In–Zn and In–Ga–Zn oxides read 0.45 to 0.75, and no oxide of Hf or Zr could be checked. Other temperatures are nearly unchecked, and the cold values can be much lower still, as Si₃N₄'s was at 100 K.", "at_300_k_w_per_m_k": 1.04, "along_x_y_and_z_at_300_k_w_per_m_k": [1.07, 0.988, 1.07], "by_temperature_w_per_m_k": {"100 K": 0.486, "150 K": 0.7, "200 K": 0.853, "250 K": 0.963, "300 K": 1.04, "400 K": 1.14, "500 K": 1.2, "600 K": 1.24}}, "dielectric_response": {"method": "Perturbation theory in r²SCAN+rVV10 by our DFT code, on a shifted 2×2×2 mesh, with the ions' part from the harmonic modes at Γ. One soft mode can dominate that part in a cell.", "known_error": "These weren't themselves checked against measurements. In 356 oxide cells both constants were a median 2% above those of a method in VASP, whose static constant erred by about 25% against measured oxides. That one was 1.6 to 1.8 times too high for five of nine films with much La or Zr, and only 0.4 to 0.6 of the four highest measured constants, those of Nb₂O₅, SrTa₂O₆, LaLuO₃ and a bismuth borate.", "electronic_dielectric_constant": 5.05, "static_dielectric_constant": 22.1, "mean_born_charges_e": {"Nb": 6.32, "O": -2.54, "Sc": 4.41, "Ti": 4.96, "Zr": 5.55}}, "run_times": ["r²SCAN+rVV10 relaxation, perturbation theory with a field and Allen–Feldman sums in our DFT code (101 atoms): 552 s on 16 vCPUs (AMD EPYC)."]}